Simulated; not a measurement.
{"kind": "the pinning of a ferroelectric domain wall by a point defect", "material": "Hf₀.₅Zr₀.₅O₂ (ordered, in planes that alternate along c)", "phase": "the polar orthorhombic phase (Pca2₁), with its long axis a, its polar and spacer layers of oxygen stacked along b, and its polar axis c. Its non-polar parent is taken as the cubic fluorite", "condition": "on its own relaxed lattice", "wall": "180° wall on (010), with the tetragonal pattern kept and the polar layers in register", "domains": "B is A under the operation (−a,b,−c) about a cation's site of the cubic fluorite. The tetragonal pattern is the oxygen columns' alternating shift along a.", "route": "As the wall moves, each oxygen stays within its own tetrahedron of cations.", "defect": "La in place of Hf, with a charge of −1", "site": "at (0, 0, 0) of the non-polar parent's cell", "method": "Plane-wave PAW DFT at 0 K, with no applied field and no zero-point energy, in our DFT code, whose builds are named with the runs below. The main method is r²SCAN+rVV10, on whose forces the structures were relaxed. The periodic cell has 216 sites and two walls, and is 45 Å long. Its vectors are held at the clean cell's, midway through a step. The defect repeats every 7.3 Å along the wall, one to 53 Å², and every energy is for that area. A uniform background balances its charge, with no correction. Its images make a charged sheet, whose field can attract a wall that is more polarisable than a domain. One wall was put at 4 places, 5.0 Å apart. At each, the defect began on its own site, wherever the switching had carried that, and its diffusion wasn't searched. Deep in a domain the defect lies 13.9 Å or more from either wall. Each time DFT relaxed it, the learned potential PET-MAD then relaxed 11 shaken copies, and DFT tried the lowest other forms that it found, and those from the wall's other places, if any. PET-MAD also relaxed up to 10 starts each time with one nearby oxygen moved by about 1 Å. DFT tried up to three low forms from those, and any like forms from the other places, short of a hop, which lowered none of the structures. A wall's stated distance leaves out any slide or lean of under a fifth of a step. At its lowest place, the host's moves and any empty site count from a clean cell whose wall lies only about there, which can shift them by 0.1 Å or more. A climbing elastic band joins each place to the next. It began on the clean wall's path, and on another too where PET-MAD found a lower one from other orders of the moving rows. The values in r²SCAN, PBEsol, LDA and HSE06 are single points on the main method's structures, stretched to each one's own lattice, which tend to agree better than separate relaxations would. At this wall the LDA can favour the form halfway through a step, where it usually has no point. So its barriers, which count from a band's ends, can lie far under its highest climbs, as they did by 21 to 69% in three alloys that are rich in Zr. Our DFT code's energies are on a shifted 2×2×1 k-mesh, at a cutoff of 540 eV (510 in HSE06). Its search for lower electronic states was on for each of those points, which were closed shells, without spin.", "numerical_checks": "For 55 cases in AlN, GaN and ZnO, a cell of 1.5 or 2 times the area, with longer columns, changed 54 bindings by 0.012 eV on average (7% of their mean size, and 0.15 eV at most, though some under 0.04 eV rose by half or more), and one by 0.22 eV, or 46% (GaN's N vacancy with a charge of +3, which took another form in the wider cell). But the barrier through the defect, less the clean wall's, fell in 46 of the 47 that have one, on average by about 100% of its mean size, and in nine enough to change its sign. For three defects in PbTiO₃, at 2.25 times the area, those two changes were 27% and 87%. For six at HfO₂'s Pbca wall, at twice the area, they were 7% and 104%, and for a charged vacancy the second changed sign. At another of HfO₂'s (010) walls three bindings fell by 8 to 38%, most for a charged vacancy that had held the wall partway through a step. So barriers, and such bindings, hold only for the cell that is named. Other walls of fluorites, and the niobates, hadn't been compared so. In 16 cases VASP's bindings on the same structures differed by 4% on average. Three times as many shaken copies changed none of 15 defects in AlN, HfO₂ and PbTiO₃ by over 1 meV, but shakes can miss a lower form altogether. Only fluorites can have had such starts, and the method says if they did. ", "series": ["The 180° wall on (010), with the tetragonal pattern kept and the polar layers in register, moving so that each oxygen stays within its own tetrahedron of cations, in Hf₀.₅Zr₀.₅O₂ (ordered, in planes that alternate along c), on its own relaxed lattice, with a defect at (0, 0, 0) of the non-polar parent's cell, in a supercell of 216 sites, changing the defect", "The 180° wall on (010), with the tetragonal pattern kept and the polar layers in register, moving so that each oxygen stays within its own tetrahedron of cations, in Hf₀.₅Zr₀.₅O₂ (ordered, in planes that alternate along c), with La in place of Hf, with a charge of −1, at (0, 0, 0) of the non-polar parent's cell, changing the biaxial strain", "The 180° wall on (010), with the tetragonal pattern kept and the polar layers in register, moving so that each oxygen stays within its own tetrahedron of cations, with La in place of a cation, with a charge of −1, at (0, 0, 0) of the non-polar parent's cell, in a supercell of 216 sites, changing the crystal"], "lab_check": "No measured wall energy, barrier or binding energy was found for HfO₂ or ZrO₂, so these values are unchecked. Of the first twelve 180° walls calculated in Hf₀.₅Zr₀.₅O₂, the main method's lowest is the one that is locally Pbca, which is the one that has been imaged (PMC8814215). That is a weak test, since earlier calculations agree. A preprint's line scans find more La at two of HfO₂'s walls than in the domains (arXiv:2603.15041), and our mark, set beforehand, was that La paired with a vacancy binds by over 0.05 eV at more than half of the walls. It does so at four of the six that were calculated, one of them by only 0.07 eV, and the other two give no binding, since the vacancy hops. That too is weak, as it tests only a sign, and our rule for telling a hop was settled after those runs.", "doubts": ["Some of these results are doubtful; see the notes after them."], "frame": "The wall lies in the xy plane, with the domain A above it and B below, and a step moves it upwards, so that B grows. From the non-polar parent, A's cations are shifted against its anions towards +x, and B's towards −x, and at a 90° wall both towards +z as well. A row is a line of atoms along x.", "meanings": "The binding energy is how far the lowest of the wall's places lies below the defect deep in the domain that it prefers. It's about zero or negative for a defect that repels the wall. The highest climb is the largest rise from any place to a later one as the wall passes, where steps beyond those calculated are taken to have the clean barrier.", "binding_energy_eV": {"r²SCAN+rVV10": 0.184, "r²SCAN": 0.177, "PBEsol": 0.187, "LDA": 0.256, "HSE06": 0.185}, "energy_deep_in_B_less_that_deep_in_A_eV": {"r²SCAN+rVV10": 0.0, "r²SCAN": -0.001, "PBEsol": 0.0, "LDA": 0.0, "HSE06": -0.001}, "clean_wall's_barrier_eV": {"r²SCAN+rVV10": 0.141, "r²SCAN": 0.158, "PBEsol": 0.127, "LDA": 0.08, "HSE06": 0.145}, "highest_climb_to_pass_the_defect_upwards_and_downwards_eV": {"r²SCAN+rVV10": [0.348, 0.532], "r²SCAN": [0.335, 0.5], "PBEsol": [0.327, 0.514], "LDA": [0.343, 0.599], "HSE06": [0.33, 0.483]}, "agreement": "The methods agree on the sign of the defect's binding energy to the wall, and span 31% of the largest value. The methods agree on the sign of the highest climb to pass the defect, in the harder direction, less the clean wall's barrier, and span 35% of the largest value.", "as_the_wall_passes": {"states": ["defect deep in A", "wall 8.9 Å below the defect", "top of band 1", "wall 3.8 Å below the defect", "top of band 2", "wall 1.3 Å above the defect", "top of band 3", "wall 4.2 Å above the defect", "defect deep in B"], "energies_eV": {"r²SCAN+rVV10": [0.0, 0.028, 0.348, 0.244, 0.258, -0.185, -0.029, -0.15, 0.0], "r²SCAN": [0.0, 0.025, 0.322, 0.213, 0.223, -0.178, -0.017, -0.111, -0.001], "PBEsol": [0.0, 0.023, 0.327, 0.22, 0.221, -0.187, -0.035, -0.16, 0.0], "LDA": [0.0, 0.025, 0.343, 0.263, 0.252, -0.223, -0.083, -0.256, 0.0], "HSE06": [0.0, 0.021, 0.297, 0.188, 0.18, -0.186, -0.031, -0.124, -0.001]}}, "in_r²SCAN+rVV10": {"clean_wall_energy_mJ_per_m2": 368, "single_domain": {"lattice_Å": {"a": 5.251, "b": 5.039, "c": 5.063}, "change_of_polarisation_as_the_wall_passes_by_Berry_phases_µC_per_cm2": 107.8}, "deep_in_A": {"La in place of Hf": {"distances_to_the_nearest_counter_ions_Å": [2.23, 2.31, 2.38, 2.4, 2.41, 2.44, 2.47, 3.02], "Bader_charge": 2.14}, "furthest_move_of_a_host_atom": "O, by 0.34 Å"}, "deep_in_B": {"La in place of Hf": {"distances_to_the_nearest_counter_ions_Å": [2.23, 2.31, 2.38, 2.4, 2.41, 2.44, 2.47, 3.02], "Bader_charge": 2.14}, "furthest_move_of_a_host_atom": "O, by 0.34 Å"}, "at_the_lowest_of_the_wall's_places": {"La in place of Hf": {"distances_to_the_nearest_counter_ions_Å": [2.28, 2.32, 2.35, 2.38, 2.46, 2.47, 2.51, 2.66], "Bader_charge": 2.15}, "furthest_move_of_a_host_atom": "O, by 0.37 Å"}}, "from_the_last_filled_level_to_the_first_empty_one_on_the_k-mesh_deep_in_A_deep_in_B_and_at_the_lowest_place_eV": {"about": "The charged sheet bends the bands across this cell, which can narrow these by 1 eV or more, and in a squat cell its images can widen them. So they're neither the crystal's gap nor a lone defect's level.", "r²SCAN+rVV10": [4.25, 4.25, 3.92], "HSE06": [5.31, 5.31, 4.97], "with_the_walls_and_no_defect": {"r²SCAN+rVV10": 4.5, "HSE06": 5.62}}, "structure_in_r²SCAN+rVV10": {"about": "The atoms within 3.9 Å of the defect at the lowest of the wall's places, in Å from it.", "atoms": ["La 0.000 0.000 0.000", "O -1.278 0.995 -1.611", "O -1.433 -1.222 1.347", "O 1.855 -0.956 -1.088", "O 1.260 1.280 1.564", "O 1.250 -1.656 1.325", "O -1.071 -1.920 -1.133", "O -1.421 1.474 1.459", "O 1.423 1.698 -1.481", "Zr 2.361 -0.184 2.549", "O -0.764 3.329 -0.929", "Zr 2.361 0.108 -2.651", "Hf -0.156 -2.611 2.459", "Hf -0.205 2.448 -2.649", "Zr -2.527 2.612 0.006", "Zr 2.448 2.696 0.090", "Zr -2.615 -2.555 0.090", "Zr 2.536 -2.638 0.006", "O -3.452 -0.790 -1.010", "Zr -2.705 -0.133 2.516", "O 0.609 -0.813 3.562", "Hf -0.131 2.698 2.534", "Zr -2.785 0.121 -2.639", "Hf -0.223 -2.832 -2.642"]}, "notes_on_the_results": {"doubts": ["At 1 of its places the flat wall was no minimum, and all or part of it moved with no barrier.", "Band 2 has a well on its way. Between its images the highest climbs, upwards and downwards, are 0.03 and 0.45 eV in r²SCAN+rVV10, while the other values count only its top and its ends."]}, "run_times": ["r²SCAN+rVV10 relaxation of the unit cell in our DFT code, with starts or steps proposed by the learned potential PET-MAD, and its Berry phases (12 atoms): 55 s on 8 vCPUs (AMD EPYC).", "r²SCAN+rVV10 relaxations and elastic bands of a clean wall in our DFT code, with starts or steps proposed by the learned potential PET-MAD (108 atoms): 3,581 s on 8 vCPUs (AMD EPYC).", "r²SCAN+rVV10 single points in our DFT code, with a search for lower electronic states (108 atoms): 784 s on 8 vCPUs (AMD EPYC).", "r²SCAN+rVV10 relaxations and elastic bands of the clean wall in the defect's cell, in our DFT code, with starts or steps proposed by the learned potential PET-MAD (216 atoms): 1,965 s on 32 vCPUs (AMD EPYC).", "r²SCAN+rVV10 relaxations of the defect with the wall at one place, in our DFT code, with starts or steps proposed by the learned potential PET-MAD, 6 runs (216 atoms): 268 to 404 s each on 16 vCPUs (AMD EPYC).", "r²SCAN+rVV10 relaxations in our DFT code, where the defect's forms at the wall's places differed, from each other's (216 atoms): 2,160 s on 16 vCPUs (AMD EPYC).", "a search by the learned potential PET-MAD for forms of the defect with one anion moved far, and r²SCAN+rVV10 relaxations in our DFT code of any low ones, 6 runs: 92 to 155 s each on 16 vCPUs (AMD EPYC, Intel Xeon).", "r²SCAN+rVV10 elastic bands of one step of the wall, in our DFT code, with starts or steps proposed by the learned potential PET-MAD, 3 runs (216 atoms): 1,467 to 1,832 s each on 16 vCPUs (AMD EPYC).", "r²SCAN+rVV10 single points in our DFT code, with a search for lower electronic states, 2 runs (216 atoms): 1,004 to 2,314 s each on 16 vCPUs (AMD EPYC).", "r²SCAN relaxation of the unit cell in our DFT code, with starts or steps proposed by the learned potential PET-MAD, and its Berry phases (12 atoms): 61 s on 8 vCPUs (AMD EPYC).", "r²SCAN single points in our DFT code, with a search for lower electronic states, 2 runs (216 atoms): 987 to 2,001 s each on 16 vCPUs (AMD EPYC).", "PBEsol relaxation of the unit cell in our DFT code, with starts or steps proposed by the learned potential PET-MAD, and its Berry phases (12 atoms): 62 s on 8 vCPUs (AMD EPYC).", "PBEsol single points in our DFT code, with a search for lower electronic states, 2 runs (216 atoms): 329 to 654 s each on 16 vCPUs (AMD EPYC, Intel Xeon).", "LDA relaxation of the unit cell in our DFT code, with starts or steps proposed by the learned potential PET-MAD, and its Berry phases (12 atoms): 55 s on 8 vCPUs (AMD EPYC).", "LDA single points in our DFT code, with a search for lower electronic states, 2 runs (216 atoms): 239 to 492 s each on 16 vCPUs (AMD EPYC).", "HSE06 relaxation of the unit cell in our DFT code, with starts or steps proposed by the learned potential PET-MAD (12 atoms): 60 s on 8 vCPUs (AMD EPYC).", "HSE06 single points in our DFT code, with a search for lower electronic states, 2 runs (216 atoms): 147 to 290 s each on one H200."]}